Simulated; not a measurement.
{"title": "Selective deposition: binding and first reactions of Mo(MeCp)(CO)₂(NO) [dicarbonyl(methylcyclopentadienyl)(nitrosyl)molybdenum] on amorphous MoO₃ with 4.1 OH per nm² (a model of molybdenum's native oxide)", "notation": "A star marks what is bound to the surface. MeCp is methylcyclopentadienyl, CO is carbonyl and NO is nitrosyl.", "series": [{"series": "Selective deposition: Mo(MeCp)(CO)₂(NO) [dicarbonyl(methylcyclopentadienyl)(nitrosyl)molybdenum] on each surface", "what_changes": "the surface"}, {"series": "Selective deposition: each precursor on amorphous MoO₃ with 4.1 OH per nm² (a model of molybdenum's native oxide)", "what_changes": "the precursor"}], "method": {"slab": "The slab is a free film of fixed area, which a learned potential quenched from the melt, gave three split water molecules on top, and annealed. r²SCAN+rVV10 then relaxed it, and found no lower form in three anneals of 2 ps from 600 K. Its lower part is held, and its back is bare. For this record DFT relaxed all but the 43 held atoms of the slab's 105 (Mo₂₄H₆O₇₅), in a periodic cell of 13.00 by 13.00 Å at 120° (1.46 nm²) that is 35 Å high.", "dft": "Plane-wave PAW DFT, with a cutoff of 540 eV (around which the plane waves fade out), the Γ point alone, Gaussian smearing of 0.01 eV and a dipole correction. Each gas is one molecule in a box, at the same cutoff. Structures were converged on r²SCAN+rVV10's own forces, to 0.03 eV/Å unless a doubt says otherwise, by our optimiser, in which a learned potential only chooses the next point. Each energy is then a single point with a search for lower electronic states, magnetic ones included. The values in HSE06-D3(BJ), optB88-vdW and rev-vdW-DF2 are such single points on r²SCAN+rVV10's structures, and not those methods' own minima or saddles. The values on a finer k-mesh are single points on the same structures. ωB97M-V was run only where r²SCAN+rVV10 gives the slab a gap of over 1.2 eV in all the states concerned.", "search_for_poses": "Poses of the whole molecule were proposed by the learned potential PET-MAD-S 1.6.0 and another learned potential, from 240 starts and by brief heating. DFT relaxed 6 of the lowest. The bound state is the lowest that stayed whole, of those and of the reactions' own starts, and a lower one may exist.", "search_for_reactions": "The sorts of reaction were chosen by rule, from the molecule's groups and the face's sites. Each was searched with the potential PET-MAD (PET-MAD-S 1.6, learned from r²SCAN without spin), with D3(BJ) added, from many docked starts at a few sites of each kind and from the lowest poses, by climbing from half-made bonds and by driving them. A second search with a learned potential proposed further paths. DFT followed the likeliest paths of the likeliest sorts, going by their tops and by how firmly their products are held. A product is its own path's, where one was joined, and a lower one may lie at another site. A saddle has a negative curvature in DFT, and was followed down on both sides. No barrier was searched for between the gas, the bound state and a path's own start. A lower path, or another reaction altogether, may exist.", "warnings": "The optimiser's points go through the program's interface for dynamics, which can warn of a trajectory's energy whenever the search jumps to an unrelated structure. A real change of electronic state at a given structure shows against its single point, and is then listed as a doubt.", "states": "All of these are r²SCAN+rVV10's, unless a key names another method. An atom's number is its place in the cell, and a bonded neighbour is any atom within about 1.3 times the sum of the covalent radii, which at a saddle can be a mere contact. Energies count from the surface before the step, with any arriving gas far away. An imaginary wavenumber is from DFT's curvature along a direction that the optimiser's model gave, so its size is a lower limit. Atoms' moments are Hirshfeld's. A slab's gap and edges are those of the whole thin slab at its k-points, surface states and underside included, so they aren't the material's own. Where a molecule has no bound empty level, its LUMO is a state of its box. The dipole is the whole cell's, and is positive where its positive end is on top. Lists of vibrations hold the other atoms still, and so can give a smaller imaginary one. Positions are those of the molecule and the atoms that hold it, with the vacuum along +z."}, "known_errors": ["This method's transition states missed our check against measurements: r²SCAN+rVV10 put 18 of 19, mostly of small molecules on silicon and metals, lower against the gas than experiments do, and was off by 0.38 eV on average (76% of their mean size, or 3.7 decades in a rate at 250 °C), and rev-vdW-DF2 by 0.30 eV (59%). A second check judged r²SCAN+rVV10's mean errors by pass marks that we fixed beforehand. Its measurements are mostly of small molecules, and its desorptions mostly of weakly bound ones, near 200 K. The 55 free-energy barriers to desorption from metals were 22% off, mostly too high, which passes, but is no better than guessing one value for all (rev-vdW-DF2 was 30% off, mostly too low, and misses). Without Au and Ag r²SCAN+rVV10's error is 32%, which would miss. The 31 on bare oxides and graphite were 18% off, which passes (rev-vdW-DF2 was 29% off, and misses). The 20 prefactors of desorption were 1.5 decades off, mostly too high, which only just passes, but is no better than guessing one value for all. The 16 free-energy barriers to a first reaction on metals were 26% off, mostly too low, which misses (rev-vdW-DF2 was 26% off, mostly too low, and misses). The 14 free-energy barriers to a layer's decomposition on metals were 51% off, mostly too high, which misses, and is no better than guessing one value for all (rev-vdW-DF2 was 50% off, and misses). The worst was four times too high, in a perfect layer that left its fragments no free site, and 3 more layers gave no value. The 10 chances that a precursor reacts at a collision were 4.2 decades off, too high in 8, which misses, and is no better than guessing one value for all (rev-vdW-DF2 was 4.0 decades off, too high in 8, and misses). About half of those references are our estimates from the dose that saturates a face, whereas the calculation is for its best site. The 12 chances that H₂ or CH₄ reacts at a collision with a metal were 1.6 decades off, too high in 12, which passes (rev-vdW-DF2 was 1.0 decades off, too high in 10, and passes). The 43 full layers' densities were 27% off, which misses. On metals the outcome was right for 42 of 43 molecules that react on heating, and 18 of 27 that leave whole, which misses. Another 5 of its slowest cases hadn't ended. No rate was checked for a precursor of Mo, Ru or Hf, on a native oxide, or for any precursor on a layer.", "In r²SCAN+rVV10, 39 bound states moved by 0.02 eV on average (1% of the binding), and by 0.2 eV at most. The tops of 34 fastest reactions moved by 0.11 eV (11% of the barrier): four were lower by 0.1 to 0.5 eV, and three were higher, the worst by 0.8 and 1.2 eV. Once a slower reaction's top fell by 0.5 eV, which made it the fastest. Both searches share their potentials and their rules for sites, so they can miss the same path.", "Outside the rates, energies are electronic ones, extrapolated to no smearing, with no zero-point, thermal or entropy terms and no spin–orbit coupling. They hold for this slab and coverage, and the slab's size wasn't varied for this case.", "The face is one ideal slab, without steps, defects or impurities other than any that its description names, and it carries one such molecule in each cell.", "These are calculated steps on ideal slabs, and no forecast of whether or where a film grows, even where the methods agree. A rule that we built on such steps called 22 of 50 published cases of selective deposition rightly (44%), where always saying “no selectivity” gets 25."], "doubts": ["This is one patch of 1.5 nm² of one glass, whose sites differ from each other and from other patches'. It has a hollow about 5 Å deep. All of its Mo is Mo(VI), where a real native oxide has lower oxides and the metal beneath it, which can take or give electrons.", "Some of these results are doubtful; see the notes after them."], "binding": {"value": {"quantity": "adsorption energy, which is negative where it binds. With its sign turned it's the barrier to desorption, if none lies in the way of adsorption", "eV": {"r²SCAN+rVV10": -1.24, "HSE06-D3(BJ)": -1.23, "optB88-vdW": -1.34, "rev-vdW-DF2": -0.95, "r²SCAN+rVV10 on a finer k-mesh": -1.24}, "agreement": "The slab's 4 methods with dispersion agree on the sign, and span 0.39 eV, or 31% of r²SCAN+rVV10's value."}, "held_by": "1 bond between its Mo and the face's O", "shortest_distances_Å": {"its Mo to the face's O": 2.26}, "states": {"the surface alone": {"bonded_neighbours_Å": {"Mo45": "O96 1.66, O35 1.83, O12 1.92, O72 1.95, O46 2.02, O2 2.30", "O96": "Mo45 1.66"}, "bader_charges_e": {"Mo45": 2.86, "O96": -0.67}, "gap_eV": {"r²SCAN+rVV10": 2.29, "HSE06-D3(BJ)": 3.31}, "band_edges_from_the_vacuum_eV": {"r²SCAN+rVV10": {"highest_filled": -8.36, "lowest_empty": -6.07}, "HSE06-D3(BJ)": {"highest_filled": -9.15, "lowest_empty": -5.84}}, "dipole_e_Å": 0.27}, "the free molecule": {"bonded_neighbours_Å": {"Mo106": "N124 1.81, C122 1.98, C120 1.98, C111 2.35, C112 2.36, C110 2.37, C107 2.38, C108 2.40"}, "bader_charges_e": {"Mo106": 1.51}, "homo_lumo_gap_eV": {"r²SCAN+rVV10": 2.92, "HSE06-D3(BJ)": 3.74}}, "the bound molecule": {"bonded_neighbours_Å": {"Mo45": "O96 1.72, O35 1.91, O72 1.98, O46 2.01, O12 2.01, O2 2.13", "O96": "Mo45 1.72, Mo106 2.26", "Mo106": "N124 1.86, C120 1.99, C122 2.03, C110 2.34, C111 2.36, C107 2.40, C108 2.40, C112 2.42, O96 2.26"}, "bader_charges_e": {"Mo45": 2.67, "O96": -0.9, "Mo106": 1.69, "sum over the atoms from the gas": 0.97}, "moments_muB": {"cell": 2.0, "Mo45": 0.73, "N124": 0.24, "O125": 0.22}, "gap_eV": {"r²SCAN+rVV10": 0.68, "HSE06-D3(BJ)": 1.25}, "dipole_e_Å": 1.02}}, "vibrations": {"method": "r²SCAN+rVV10, harmonic, with imaginary wavenumbers written as negative", "moving_atoms": "C8H7MoNO4", "zero_point_energy_less_the_reactants_eV": 0.02, "wavenumbers_per_cm": [3283, 3245, 3242, 3220, 3131, 3092, 3024, 2095, 2050, 1769, 1496, 1489, 1473, 1432, 1410, 1390, 1355, 1264, 1251, 1079, 1062, 1056, 1038, 996, 961, 929, 910, 880, 849, 840, 829, 641, 614, 604, 585, 569, 522, 511, 471, 436, 426, 405, 394, 363, 340, 327, 305, 278, 268, 202, 168, 125, 100, 99, 87, 83, 71, 66, 59, 51, 40, 27, 20]}, "positions_Å": "O2 8.58 4.36 13.58; O12 6.57 2.77 14.66; O35 8.21 4.46 16.21; Mo45 6.90 4.74 14.85; O46 7.37 6.70 14.86; O72 6.10 5.18 13.09; O96 5.53 4.93 15.86; Mo106 4.64 4.97 17.93; C107 2.61 4.01 17.09; C108 2.35 4.44 18.42; C109 1.82 3.59 19.52; C110 2.54 5.87 18.44; C111 2.87 6.30 17.13; C112 2.87 5.15 16.30; H113 2.55 2.99 16.74; H114 2.19 2.57 19.44; H115 0.73 3.56 19.45; H116 2.07 4.00 20.50; H117 2.39 6.50 19.30; H118 3.05 7.32 16.82; H119 3.13 5.11 15.25; C120 4.65 4.88 19.92; O121 4.71 4.83 21.06; C122 5.56 3.16 18.02; O123 6.01 2.11 18.08; N124 6.10 6.09 18.19; O125 6.98 6.82 18.42"}, "notes_on_the_binding": ["HSE06-D3(BJ)'s values are less sure, since the program warned of the surface alone and the bound molecule (dispersion reference change)."], "reactions": [{"sort": "loss of its CO to the gas", "equation": "Mo(MeCp)(CO)₂(NO) → Mo(MeCp)(CO)(NO)* + CO", "outcome": "DFT's search first gave no path. All the structures that it had calculated, on any proposed path, were then linked to their near neighbours. The top that is given is the highest structure on the lowest such chain from the whole molecule to a product of this sort, perhaps at another site. That product is the one given on the surface. Any doubts or notes on a saddle or a path are the first search's. The by-product was then taken away and the rest relaxed by DFT, with no saddle for its leaving searched for.", "doubts": ["Its top is the highest structure on the lowest way through all that DFT's search calculated, and may be no true saddle.", "Some of these results are doubtful; see the notes after them."], "values": [{"quantity": "barrier, from the bound molecule to the approximate top", "eV": {"r²SCAN+rVV10": 1.0, "HSE06-D3(BJ)": 1.15, "optB88-vdW": 0.82, "rev-vdW-DF2": 0.84, "r²SCAN+rVV10 on a finer k-mesh": 0.99}, "agreement": "The slab's 4 methods with dispersion span 0.33 eV, or 33% of r²SCAN+rVV10's value."}, {"quantity": "energy of the approximate top, from the reactants apart", "eV": {"r²SCAN+rVV10": -0.24, "HSE06-D3(BJ)": -0.08, "optB88-vdW": -0.52, "rev-vdW-DF2": -0.12, "r²SCAN+rVV10 on a finer k-mesh": -0.25}, "agreement": "The slab's 4 methods with dispersion agree on the sign, and span 0.44 eV, or 183% of r²SCAN+rVV10's value."}, {"quantity": "reaction energy with all the products on the surface, from the reactants apart", "eV": {"r²SCAN+rVV10": -0.76, "HSE06-D3(BJ)": -0.67, "optB88-vdW": -1.11, "rev-vdW-DF2": -0.71, "r²SCAN+rVV10 on a finer k-mesh": -0.76}, "agreement": "The slab's 4 methods with dispersion agree on the sign, and span 0.44 eV, or 58% of r²SCAN+rVV10's value."}, {"quantity": "reaction energy with the by-product in the gas, from the reactants apart", "eV": {"r²SCAN+rVV10": -0.56, "HSE06-D3(BJ)": -0.46, "optB88-vdW": -0.87, "rev-vdW-DF2": -0.56, "r²SCAN+rVV10 on a finer k-mesh": -0.56}, "agreement": "The slab's 4 methods with dispersion agree on the sign, and span 0.41 eV, or 73% of r²SCAN+rVV10's value."}, {"quantity": "desorption energy of the by-product, which includes the surface's relaxation afterwards, with no barrier searched for", "eV": {"r²SCAN+rVV10": 0.2, "HSE06-D3(BJ)": 0.21, "optB88-vdW": 0.23, "rev-vdW-DF2": 0.15, "r²SCAN+rVV10 on a finer k-mesh": 0.2}, "agreement": "The slab's 4 methods with dispersion agree on the sign, and span 0.08 eV, or 40% of r²SCAN+rVV10's value."}], "notes": ["HSE06-D3(BJ)'s values are less sure, since the program warned of the surface before the step, the surface after the step, the approximate top, the products together on the surface and the product without its by-product (dispersion reference change, gap may close).", "In HSE06-D3(BJ) the atoms' moments differ much from r²SCAN+rVV10's in the approximate top.", "In r²SCAN+rVV10 on a finer k-mesh the atoms' moments differ much from r²SCAN+rVV10's in the approximate top."], "states": [{"state": "the approximate top", "lengths_Å": {"Mo106–O96": 1.97, "Mo106–C122": 2.69}, "bonded_neighbours_Å": {"O96": "Mo45 1.84, Mo106 1.97", "Mo106": "N124 1.80, O96 1.97, C120 2.04, C111 2.28, C110 2.30, C112 2.38, C108 2.42, C107 2.43, C122 2.69", "C122": "O123 1.13, Mo106 2.69"}, "bader_charges_e": {"O96": -1.02, "Mo106": 1.82, "C122": 1.16}, "gap_eV": {"r²SCAN+rVV10": 0.42, "HSE06-D3(BJ)": 0.88}, "dipole_e_Å": 1.34}, {"state": "the products together on the surface", "bonded_neighbours_Å": {"O96": "Mo45 1.79, Mo106 1.93", "Mo106": "N124 1.81, O96 1.93, C120 2.00, C110 2.33, C111 2.36, C108 2.36, C107 2.37, C112 2.38", "C122": "O123 1.13"}, "bader_charges_e": {"O96": -0.96, "Mo106": 1.76, "C122": 1.21}, "moments_muB": {"cell": 0.0, "Mo106": 0.24, "Mo45": -0.21}, "gap_eV": {"r²SCAN+rVV10": 0.52, "HSE06-D3(BJ)": 1.19}, "dipole_e_Å": 0.89}, {"state": "the product without its by-product", "bonded_neighbours_Å": {"O96": "Mo45 1.79, Mo106 1.93", "Mo106": "N124 1.81, O96 1.93, C120 2.00, C110 2.33, C111 2.36, C108 2.36, C107 2.37, C112 2.38"}, "bader_charges_e": {"O96": -0.96, "Mo106": 1.76}, "moments_muB": {"cell": 0.0, "Mo106": 0.23, "Mo45": -0.2}, "gap_eV": {"r²SCAN+rVV10": 0.52, "HSE06-D3(BJ)": 1.19}, "dipole_e_Å": 0.9}], "vibrations_at_its_top": {"method": "r²SCAN+rVV10, harmonic, with imaginary wavenumbers written as negative", "moving_atoms": "C8H8MoNO4", "zero_point_energy_less_the_reactants_eV": -0.02, "wavenumbers_per_cm": [3633, 3252, 3242, 3231, 3202, 3130, 3099, 3032, 2151, 2067, 1743, 1500, 1488, 1478, 1440, 1409, 1393, 1364, 1270, 1256, 1095, 1072, 1053, 1040, 994, 971, 933, 907, 867, 853, 842, 841, 658, 644, 617, 604, 592, 583, 576, 561, 448, 434, 407, 386, 377, 363, 331, 325, 297, 230, 224, 204, 171, 136, 122, 103, 100, 81, 74, 68, 58, 41, 39, 34, 30, -124]}, "positions_Å": {"the approximate top": "Mo45 6.97 4.65 14.78; O96 5.54 4.60 15.95; Mo106 4.95 5.25 17.71; C107 2.66 4.44 17.63; C108 2.77 5.33 18.75; C109 2.36 5.01 20.14; C110 3.17 6.60 18.25; C111 3.27 6.51 16.83; C112 2.93 5.17 16.46; H113 2.40 3.39 17.67; H114 2.56 3.97 20.40; H115 1.29 5.17 20.22; H116 2.85 5.66 20.87; H117 3.35 7.49 18.83; H118 3.54 7.31 16.16; H119 2.95 4.76 15.46; C120 5.28 4.73 19.66; O121 5.48 4.51 20.76; C122 6.65 3.17 17.93; O123 6.83 2.06 17.86; N124 6.20 6.52 17.98; O125 6.89 7.43 18.23", "the product without its by-product": "Mo45 6.93 4.68 14.81; O96 5.57 4.88 15.94; Mo106 4.81 5.36 17.66; C107 2.70 4.36 18.10; C108 2.99 5.28 19.16; C109 3.09 4.95 20.62; C110 3.05 6.58 18.58; C111 2.78 6.46 17.19; C112 2.56 5.09 16.90; H113 2.60 3.29 18.21; H114 3.47 3.94 20.77; H115 2.10 5.01 21.07; H116 3.74 5.65 21.14; H117 3.26 7.50 19.10; H118 2.74 7.28 16.48; H119 2.37 4.67 15.92; C120 5.71 3.93 18.73; O121 6.18 3.15 19.42; N124 6.11 6.50 18.17; O125 6.90 7.29 18.55"}, "notes_on_the_results": {"doubts": ["By the surface after the step, O52–H99 formed, and O56–H99 parted too."]}}, {"sort": "exchange of its MeCp with the face's O–H", "equation": "O–H* + Mo(MeCp)(CO)₂(NO) → O–Mo(CO)₂(NO)* + MeCpH (path 1 of 2)", "reacting_bonds": {"where_the_path's_search_began": "at an OH bonded to one Mo, with that group's own hydrogen", "bonds_to_form": ["H98–C107", "Mo106–O97"], "bonds_to_break": ["O97–H98"], "bonds_free_to_break_or_stay": ["Mo106–C107", "Mo106–C108", "Mo106–C110", "Mo106–C111", "Mo106–C112"]}, "outcome": "One saddle was found on the path.", "doubts": ["Some of these results are doubtful; see the notes after them."], "values": [{"quantity": "barrier, from the bound molecule to the highest saddle", "eV": {"r²SCAN+rVV10": 1.3, "HSE06-D3(BJ)": 1.34, "optB88-vdW": 1.31, "rev-vdW-DF2": 1.26, "r²SCAN+rVV10 on a finer k-mesh": 1.3}, "agreement": "The slab's 4 methods with dispersion span 0.08 eV, or 6% of r²SCAN+rVV10's value."}, {"quantity": "energy of the highest saddle, from the reactants apart", "eV": {"r²SCAN+rVV10": 0.06, "HSE06-D3(BJ)": 0.11, "optB88-vdW": -0.03, "rev-vdW-DF2": 0.31, "r²SCAN+rVV10 on a finer k-mesh": 0.06}, "agreement": "The slab's 4 methods with dispersion lie on both sides of zero, and span 0.34 eV, about a value near zero."}, {"quantity": "reaction energy with all the products on the surface, from the reactants apart", "eV": {"r²SCAN+rVV10": -0.98, "HSE06-D3(BJ)": -0.98, "optB88-vdW": -1.17, "rev-vdW-DF2": -0.79, "r²SCAN+rVV10 on a finer k-mesh": -0.98}, "agreement": "The slab's 4 methods with dispersion agree on the sign, and span 0.38 eV, or 39% of r²SCAN+rVV10's value."}, {"quantity": "reaction energy with the by-product in the gas, from the reactants apart", "eV": {"r²SCAN+rVV10": -0.13, "HSE06-D3(BJ)": 0.0, "optB88-vdW": -0.15, "rev-vdW-DF2": 0.08, "r²SCAN+rVV10 on a finer k-mesh": -0.13}, "agreement": "The slab's 4 methods with dispersion disagree on the sign, and span 0.23 eV, or 177% of r²SCAN+rVV10's value."}, {"quantity": "desorption energy of the by-product, which includes the surface's relaxation afterwards, with no barrier searched for", "eV": {"r²SCAN+rVV10": 0.85, "HSE06-D3(BJ)": 0.98, "optB88-vdW": 1.01, "rev-vdW-DF2": 0.87, "r²SCAN+rVV10 on a finer k-mesh": 0.85}, "agreement": "The slab's 4 methods with dispersion agree on the sign, and span 0.16 eV, or 19% of r²SCAN+rVV10's value."}], "notes": ["HSE06-D3(BJ)'s values are less sure, since the program warned of the surface before the step, the path's start, the saddle, the path's end and the surface after the step (dispersion reference change)."], "states": [{"state": "the saddle", "is": "a saddle", "energy_eV": 0.06, "lengths_Å": {"H98–C107": 1.35, "Mo106–O97": 2.14, "O97–H98": 1.26, "Mo106–C107": 3.46, "Mo106–C108": 3.23, "Mo106–C110": 2.61, "Mo106–C111": 2.58, "Mo106–C112": 3.17}, "angles_deg": {"O97–H98–C107": 166, "Mo106–C107–H98": 45, "H98–O97–Mo106": 100, "C107–Mo106–O97": 49, "C108–Mo106–O97": 61, "C110–Mo106–O97": 86, "C111–Mo106–O97": 89, "C112–Mo106–O97": 65}, "imaginary_wavenumber_per_cm": 1123, "bonded_neighbours_Å": {"O97": "Mo73 1.86, Mo106 2.14", "H98": "C107 1.35", "Mo106": "N124 1.82, C120 1.99, C122 2.01, C111 2.58, C110 2.61, O23 2.13, O97 2.14", "C107": "H113 1.08, H98 1.35, C112 1.43, C108 1.44", "C108": "C110 1.42, C107 1.44, C109 1.48", "C110": "H117 1.08, C108 1.42, C111 1.43, Mo106 2.61", "C111": "H118 1.08, C112 1.40, C110 1.43, Mo106 2.58", "C112": "H119 1.08, C111 1.40, C107 1.43"}, "bader_charges_e": {"O97": -1.08, "H98": 0.42, "Mo106": 1.8, "C107": -0.17, "C108": -0.01, "C110": -0.14, "C111": -0.14, "C112": -0.01}, "moments_muB": {"cell": 0.0, "Mo45": 0.6, "Mo106": -0.19, "C112": -0.17, "C108": -0.16}, "gap_eV": {"r²SCAN+rVV10": 0.12, "HSE06-D3(BJ)": 0.73}, "dipole_e_Å": 1.25, "other_bonds_since_the_reactants": "O23–Mo106 formed"}, {"state": "the path's end", "is": "a minimum", "energy_eV": -0.98, "lengths_Å": {"H98–C107": 1.1, "Mo106–O97": 2.1, "O97–H98": 2.57, "Mo106–C107": 3.49, "Mo106–C108": 2.76, "Mo106–C110": 2.66, "Mo106–C111": 3.34, "Mo106–C112": 3.76}, "bonded_neighbours_Å": {"O97": "Mo73 1.75, Mo106 2.10", "H98": "C107 1.10", "Mo106": "N124 1.80, C122 1.98, C120 2.00, C110 2.66, O97 2.10, O23 2.16", "C107": "H98 1.10, H113 1.10, C112 1.49, C108 1.50", "C108": "C110 1.37, C109 1.49, C107 1.50", "C110": "H117 1.08, C108 1.37, C111 1.46, Mo106 2.66", "C111": "H118 1.08, C112 1.35, C110 1.46", "C112": "H119 1.08, C111 1.35, C107 1.49"}, "bader_charges_e": {"O97": -0.98, "H98": 0.09, "Mo106": 1.75, "C107": 0.0, "C108": -0.09, "C110": -0.14, "C111": -0.04, "C112": -0.03}, "gap_eV": {"r²SCAN+rVV10": 0.22, "HSE06-D3(BJ)": 0.64}, "dipole_e_Å": 0.73, "other_bonds_since_the_reactants": "O23–Mo106 formed"}, {"state": "the surface after the step", "is": "a minimum", "lengths_Å": {"Mo106–O97": 2.08}, "bonded_neighbours_Å": {"O97": "Mo73 1.75, Mo106 2.08", "Mo106": "N124 1.81, C120 1.97, C122 2.01, O97 2.08, O23 2.12, O43 2.36"}, "bader_charges_e": {"O97": -0.98, "Mo106": 1.82}, "gap_eV": {"r²SCAN+rVV10": 0.22, "HSE06-D3(BJ)": 0.58}, "band_edges_from_the_vacuum_eV": {"r²SCAN+rVV10": {"highest_filled": -6.4, "lowest_empty": -6.18}, "HSE06-D3(BJ)": {"highest_filled": -6.78, "lowest_empty": -6.2}}, "dipole_e_Å": 0.28, "other_bonds_since_the_reactants": "O23–Mo106 and O43–Mo106 formed"}], "notes_on_the_results": {"doubts": ["Another proposed path, which might be lower, came to nothing in DFT. The path has a hump, at which no saddle was found.", "The total spin changes between the reactants apart and the path's start. The crossing between the spin states wasn't calculated, and may lie higher or slow the step.", "The total spin changes between the path's start and the saddle. The crossing between the spin states wasn't calculated, and may lie higher or slow the step.", "The single point of the surface after the step has a force of 0.10 eV/Å, where the run that made its structure had 0.03."]}}, {"sort": "exchange of its MeCp with the face's O–H", "equation": "O–H* + Mo(MeCp)(CO)₂(NO) → O–Mo(CO)₂(NO)* + MeCpH (path 2 of 2)", "outcome": "DFT joined no sound path from the reactants to the product. A further search near the proposed top found a saddle.", "doubts": ["Some of these results are doubtful; see the notes after them."], "values": [{"quantity": "barrier, from the bound molecule to the highest saddle", "eV": {"r²SCAN+rVV10": 1.37, "HSE06-D3(BJ)": 1.34, "optB88-vdW": 1.23, "rev-vdW-DF2": 1.16, "r²SCAN+rVV10 on a finer k-mesh": 1.38}, "agreement": "The slab's 4 methods with dispersion span 0.21 eV, or 15% of r²SCAN+rVV10's value."}, {"quantity": "energy of the highest saddle, from the reactants apart", "eV": {"r²SCAN+rVV10": 0.13, "HSE06-D3(BJ)": 0.11, "optB88-vdW": -0.1, "rev-vdW-DF2": 0.21, "r²SCAN+rVV10 on a finer k-mesh": 0.14}, "agreement": "The slab's 4 methods with dispersion disagree on the sign, and span 0.31 eV, or 238% of r²SCAN+rVV10's value."}, {"quantity": "reaction energy with the by-product in the gas, from the reactants apart", "eV": {"r²SCAN+rVV10": -0.2, "HSE06-D3(BJ)": -0.32, "optB88-vdW": -0.03, "rev-vdW-DF2": 0.25, "r²SCAN+rVV10 on a finer k-mesh": -0.2}, "agreement": "The slab's 4 methods with dispersion disagree on the sign, and span 0.57 eV, or 285% of r²SCAN+rVV10's value."}], "notes": ["HSE06-D3(BJ)'s values are less sure, since the program warned of the surface before the step, the surface after the step and the saddle (dispersion reference change)."], "states": [{"state": "the saddle", "lengths_Å": {"H105–C107": 1.4, "Mo106–O3": 3.94, "O8–H105": 1.38, "Mo106–C107": 2.32, "Mo106–C108": 2.42, "Mo106–C110": 2.41, "Mo106–C111": 2.36, "Mo106–C112": 2.33}, "imaginary_wavenumber_per_cm": 1255, "bonded_neighbours_Å": {"O3": "Mo13 1.69", "O8": "Mo13 1.77", "H105": "C107 1.40", "Mo106": "N124 1.82, C120 1.98, C122 2.01, C107 2.32, C112 2.33, C111 2.36, C110 2.41, C108 2.42", "C107": "H113 1.09, H105 1.40, C112 1.47, C108 1.48, Mo106 2.32", "C108": "C110 1.39, C107 1.48, C109 1.49, Mo106 2.42", "C110": "H117 1.08, C108 1.39, C111 1.44, Mo106 2.41", "C111": "H118 1.08, C112 1.39, C110 1.44, Mo106 2.36", "C112": "H119 1.08, C111 1.39, C107 1.47, Mo106 2.33"}, "bader_charges_e": {"O3": -0.79, "O8": -0.97, "H105": 0.36, "Mo106": 1.52, "C107": -0.27, "C108": -0.1, "C110": -0.12, "C111": -0.11, "C112": -0.12}, "gap_eV": {"r²SCAN+rVV10": 0.81, "HSE06-D3(BJ)": 1.47}, "dipole_e_Å": 0.6}, {"state": "the surface after the step", "is": "a minimum", "lengths_Å": {"Mo106–O97": 2.02}, "bonded_neighbours_Å": {"O97": "Mo73 1.78, Mo106 2.02", "Mo106": "N124 1.82, O97 2.02, O23 2.10, O43 2.11, C122 2.06, C120 2.11"}, "bader_charges_e": {"O97": -0.99, "Mo106": 2.02}, "moments_muB": {"cell": 0.0, "Mo106": -0.68, "Mo45": 0.67}, "gap_eV": {"r²SCAN+rVV10": 0.33, "HSE06-D3(BJ)": 1.45}, "band_edges_from_the_vacuum_eV": {"r²SCAN+rVV10": {"highest_filled": -5.97, "lowest_empty": -5.65}, "HSE06-D3(BJ)": {"highest_filled": -6.66, "lowest_empty": -5.21}}, "dipole_e_Å": 0.78, "other_bonds_since_the_reactants": "O23–Mo106 and O43–Mo106 formed"}], "notes_on_the_results": {"doubts": ["Its saddle is that of one stage of the reaction, and wasn't joined to the reactants and the product, so a higher one may lie on the way."]}}, {"sort": "scission of its Mo–MeCp bond", "equation": "Mo(MeCp)(CO)₂(NO) → Mo(CO)₂(NO)* + MeCp*", "reacting_bonds": {"where_the_path's_search_began": "with the molecule's Mo brought to an O atom bonded to one Mo, and its C to a Mo atom bonded to five O, across the bond between those", "bonds_to_form": ["Mo106–O3", "C108–Mo13"], "bonds_to_break": ["Mo106–C107", "Mo106–C108", "Mo106–C110", "Mo106–C111", "Mo106–C112"], "bonds_free_to_break_or_stay": ["O3–Mo13"]}, "outcome": "One saddle was found on the path.", "doubts": ["Some of these results are doubtful; see the notes after them."], "values": [{"quantity": "barrier, from the bound molecule to the highest saddle", "eV": {"r²SCAN+rVV10": 2.34, "HSE06-D3(BJ)": 2.48, "optB88-vdW": 2.28, "rev-vdW-DF2": 2.28, "r²SCAN+rVV10 on a finer k-mesh": 2.34}, "agreement": "The slab's 4 methods with dispersion span 0.20 eV, or 9% of r²SCAN+rVV10's value."}, {"quantity": "energy of the highest saddle, from the reactants apart", "eV": {"r²SCAN+rVV10": 1.1, "HSE06-D3(BJ)": 1.25, "optB88-vdW": 0.94, "rev-vdW-DF2": 1.33, "r²SCAN+rVV10 on a finer k-mesh": 1.1}, "agreement": "The slab's 4 methods with dispersion agree on the sign, and span 0.39 eV, or 35% of r²SCAN+rVV10's value."}, {"quantity": "reaction energy with all the products on the surface, from the reactants apart", "eV": {"r²SCAN+rVV10": -0.82, "HSE06-D3(BJ)": -0.51, "optB88-vdW": -0.95, "rev-vdW-DF2": -0.61, "r²SCAN+rVV10 on a finer k-mesh": -0.83}, "agreement": "The slab's 4 methods with dispersion agree on the sign, and span 0.44 eV, or 54% of r²SCAN+rVV10's value."}], "notes": ["Where two minima follow each other on the path, the saddle between them wasn't located. They can differ in conformation or in bonding.", "HSE06-D3(BJ)'s values are less sure, since the program warned of the surface before the step, intermediate 1, the saddle and the path's end (dispersion reference change)."], "states": [{"state": "the saddle", "is": "a saddle", "energy_eV": 1.1, "lengths_Å": {"Mo106–O3": 2.15, "C108–Mo13": 2.96, "Mo106–C107": 4.01, "Mo106–C108": 3.64, "Mo106–C110": 2.76, "Mo106–C111": 2.66, "Mo106–C112": 3.5, "O3–Mo13": 1.76}, "angles_deg": {"C107–Mo106–O3": 56, "C108–Mo106–O3": 68, "C110–Mo106–O3": 87, "C111–Mo106–O3": 85, "C112–Mo106–O3": 64, "Mo13–O3–Mo106": 134, "Mo106–C108–Mo13": 65, "O3–Mo13–C108": 91}, "imaginary_wavenumber_per_cm": 26, "bonded_neighbours_Å": {"O3": "Mo13 1.76, Mo106 2.15", "Mo13": "O23 1.68, O3 1.76, O8 1.90, O35 2.12, C107 2.38", "Mo106": "N124 1.80, C122 1.95, C120 1.97, C111 2.66, O3 2.15, O97 2.51", "C107": "H113 1.08, C112 1.43, C108 1.43, Mo13 2.38", "C108": "C110 1.41, C107 1.43, C109 1.49", "C110": "H117 1.08, C108 1.41, C111 1.43", "C111": "H118 1.08, C112 1.40, C110 1.43, Mo106 2.66", "C112": "H119 1.08, C111 1.40, C107 1.43"}, "bader_charges_e": {"O3": -1.01, "Mo13": 2.6, "Mo106": 1.68, "C107": -0.26, "C108": -0.04, "C110": -0.12, "C111": -0.17, "C112": -0.07, "sum over the atoms from the gas": 0.44}, "gap_eV": {"r²SCAN+rVV10": 0.67, "HSE06-D3(BJ)": 1.16}, "dipole_e_Å": 0.97, "other_bonds_since_the_reactants": "O97–Mo106 formed"}, {"state": "the path's end", "is": "a minimum", "energy_eV": -0.82, "lengths_Å": {"Mo106–O3": 2.16, "C108–Mo13": 2.6, "Mo106–C107": 5.72, "Mo106–C108": 5.17, "Mo106–C110": 4.14, "Mo106–C111": 4.14, "Mo106–C112": 5.18, "O3–Mo13": 1.78}, "bonded_neighbours_Å": {"O3": "Mo13 1.78, Mo106 2.16", "Mo13": "O23 1.68, O3 1.78, O35 2.02, O8 2.28, C112 2.33, C107 2.44, C111 2.45, C108 2.60, C110 2.62", "Mo106": "N124 1.81, C120 1.97, C122 2.01, O3 2.16, O97 2.19, O56 2.25", "C107": "H113 1.08, C112 1.40, C108 1.42, Mo13 2.44", "C108": "C110 1.42, C107 1.42, C109 1.48, Mo13 2.60", "C110": "H117 1.08, C111 1.40, C108 1.42, Mo13 2.62", "C111": "H118 1.08, C110 1.40, C112 1.44, Mo13 2.45", "C112": "H119 1.08, C107 1.40, C111 1.44, Mo13 2.33"}, "bader_charges_e": {"O3": -1.0, "Mo13": 2.49, "Mo106": 1.79, "C107": -0.14, "C108": -0.07, "C110": -0.09, "C111": -0.12, "C112": -0.16, "sum over the atoms from the gas": 0.86}, "gap_eV": {"r²SCAN+rVV10": 0.91, "HSE06-D3(BJ)": 1.53}, "dipole_e_Å": 1.23, "other_bonds_since_the_reactants": "O8–H98, Mo13–C107, Mo13–C110, Mo13–C111, Mo13–C112, O56–Mo106 and O97–Mo106 formed, and O8–Mo13, Mo13–O103 and O97–H98 parted"}], "notes_on_the_results": {"doubts": ["By the path's end, O97–H98 parted too. The energies include that.", "At the saddle none of the step's own bonds is clearly forming or breaking: each is either well beyond a bond's length or little changed by the unstable mode, in which O8 moves most. So it's either a very loose saddle or that of another motion on the way, such as a group's turning. Values that rest on it are this path's, and a better path may lie lower."]}}], "other_sorts_that_were_searched": [{"sort": "scission of one of its C–H bonds", "equation": "Mo(MeCp)(CO)₂(NO) → C₈H₆MoNO₃* + H*, by C–H scission", "outcome": "The potential ranked it behind those above, so DFT didn't follow it."}], "rates": {"about": "Rates are by transition-state theory, from each named method's energies on r²SCAN+rVV10's structures, with a value for each temperature. The spread is the range of the methods' logarithms. rev-vdW-DF2 and optB88-vdW are close kin, so their agreement shows little. Gases are ideal, with their translation, rigid rotation, symmetry number and spin. Calculated vibrations are r²SCAN+rVV10's harmonic ones, of the whole molecule and of the surface's light atoms that it engages. A small imaginary one counts as real, and any under 50 cm⁻¹ is raised to that. Estimated vibrations come from a rule of ours, which turns a gas's rigid motions into soft vibrations and is fitted to calculated ones, so their prefactors are only typical ones. On 919 calculated states, most of them outside that fit, it misses the free energy's thermal part by 12% on average (about 13-fold in a rate at 280 °C), and by far more with bulky ligands, so it's shifted to match a like calculated state where there is one. Every site is taken to cover 0.2 nm², to match the calculated one, to ignore its neighbours and to trap each molecule that strikes it while it's empty. Desorption follows from that by detailed balance. “At once” marks a constant over kT/h, about 10¹³ s⁻¹, where this theory fails and no spread is given. A reaction's rate is how fast an unreacted site is converted for good, if that were its only reaction. A product can fall back until its by-product leaves, or until a further step uses it up, which is assumed to take a second. Only the time that a site spends unreacted is counted, so a rate can exceed that step's. The rate includes the wait for a molecule, so it can't exceed the collisions, and methods that all reach that limit may still differ on the barrier. Tunnelling, other conformers and a weakly bound molecule's free gliding are left out, so the spread isn't the whole error. These are single steps on an ideal face, and not rates of growth.", "celsius": [150, 250, 350, 450], "gas_pressure_Pa": 10, "log10_collisions_with_a_site_per_second": [4.2, 4.2, 4.1, 4.1], "the_whole_molecule": {"vibrations": "calculated", "entropy_of_adsorption_J_per_mol_K_at_250_C_and_1_bar": -183, "desorption": {"log10_prefactor_per_second_at_250_C": 17.5, "arrhenius_activation_energy_eV_at_250_C": {"r²SCAN+rVV10": 1.12, "rev-vdW-DF2": 0.83, "optB88-vdW": 1.22, "HSE06-D3(BJ)": 1.11}, "log10_rate_constant_per_second": {"r²SCAN+rVV10": [4.2, 6.7, 8.4, 9.7], "rev-vdW-DF2": [7.5, 9.5, 10.7, 11.6], "optB88-vdW": [3.0, 5.8, 7.6, 9.0], "HSE06-D3(BJ)": [4.2, 6.8, 8.5, 9.7], "spread": [4.5, 3.7, 3.1, 2.6]}}, "log10_share_of_sites_taken_if_it_did_not_react": {"r²SCAN+rVV10": [-0.3, -2.6, -4.3, -5.6], "rev-vdW-DF2": [-3.3, -5.3, -6.6, -7.6], "optB88-vdW": [0.0, -1.6, -3.5, -4.9], "HSE06-D3(BJ)": [-0.3, -2.6, -4.4, -5.6], "spread": [3.3, 3.7, 3.1, 2.7]}}, "reactions": [{"equation": "Mo(MeCp)(CO)₂(NO) → Mo(MeCp)(CO)(NO)* + CO", "note": "An approximate top stands in for its transition state, so its rate is rough.", "vibrations": "calculated", "over_its_transition_state_from_the_bound_molecule": {"log10_prefactor_per_second_at_250_C": 12.6, "arrhenius_activation_energy_eV_at_250_C": {"r²SCAN+rVV10": 0.98, "rev-vdW-DF2": 0.83, "optB88-vdW": 0.8, "HSE06-D3(BJ)": 1.14}, "log10_rate_constant_per_second": {"r²SCAN+rVV10": [0.9, 3.1, 4.7, 5.8], "rev-vdW-DF2": [2.8, 4.7, 5.9, 6.9], "optB88-vdW": [3.0, 4.9, 6.1, 7.0], "HSE06-D3(BJ)": [-0.9, 1.7, 3.4, 4.7], "spread": [3.9, 3.2, 2.7, 2.3]}}, "log10_reverse_rate_constant_per_second": {"r²SCAN+rVV10": [4.7, 5.9, 6.7, 7.3], "rev-vdW-DF2": [3.8, 5.1, 6.1, 6.7], "optB88-vdW": [3.9, 5.2, 6.1, 6.8], "HSE06-D3(BJ)": [3.8, 5.2, 6.1, 6.8], "spread": [0.9, 0.8, 0.6, 0.6]}, "desorption_of_its_by_product": {"log10_prefactor_per_second_at_250_C": 13.9, "arrhenius_activation_energy_eV_at_250_C": {"r²SCAN+rVV10": 0.1, "optB88-vdW": 0.14, "HSE06-D3(BJ)": 0.12}, "log10_rate_constant_per_second": {"r²SCAN+rVV10": [12.7, 12.9, 13.1, 13.2], "rev-vdW-DF2": ["at once", "at once", "at once", "at once"], "optB88-vdW": [12.2, 12.6, 12.8, 12.9], "HSE06-D3(BJ)": [12.5, 12.8, 12.9, 13.1]}}, "log10_chance_that_a_colliding_molecule_reacts_before_it_leaves": {"r²SCAN+rVV10": [-3.3, -3.6, -3.8, -3.9], "rev-vdW-DF2": [-4.7, -4.8, -4.8, -4.8], "optB88-vdW": [-0.3, -0.9, -1.5, -1.9], "HSE06-D3(BJ)": [-5.1, -5.1, -5.1, -5.0], "spread": [4.8, 4.2, 3.6, 3.1]}, "log10_rate_per_site_per_second_if_it_were_the_only_reaction": {"r²SCAN+rVV10": [0.6, 0.6, 0.3, 0.2], "rev-vdW-DF2": [-0.5, -0.6, -0.7, -0.7], "optB88-vdW": [3.0, 3.2, 2.6, 2.1], "HSE06-D3(BJ)": [-1.2, -1.0, -0.9, -0.9], "spread": [4.2, 4.2, 3.5, 3.0]}}, {"equation": "O–H* + Mo(MeCp)(CO)₂(NO) → O–Mo(CO)₂(NO)* + MeCpH (path 1 of 2)", "vibrations": "calculated and estimated", "over_its_transition_state_from_the_bound_molecule": {"log10_prefactor_per_second_at_250_C": 12.6, "log10_rate_constant_per_second": {"r²SCAN+rVV10": [-2.8, 0.2, 2.2, 3.6], "rev-vdW-DF2": [-2.3, 0.5, 2.5, 3.9], "optB88-vdW": [-2.9, 0.1, 2.1, 3.6], "HSE06-D3(BJ)": [-3.2, -0.2, 1.8, 3.3], "spread": [0.9, 0.7, 0.7, 0.6]}}, "log10_rate_per_site_per_second_if_it_were_the_only_reaction": {"r²SCAN+rVV10": [-3.0, -2.4, -2.2, -1.9], "rev-vdW-DF2": [-5.6, -4.8, -4.1, -3.6], "optB88-vdW": [-2.9, -1.5, -1.4, -1.3], "HSE06-D3(BJ)": [-3.6, -2.9, -2.5, -2.3], "spread": [2.7, 3.3, 2.7, 2.3]}}, {"equation": "O–H* + Mo(MeCp)(CO)₂(NO) → O–Mo(CO)₂(NO)* + MeCpH (path 2 of 2)", "vibrations": "calculated and estimated", "over_its_transition_state_from_the_bound_molecule": {"log10_prefactor_per_second_at_250_C": 12.6, "log10_rate_constant_per_second": {"r²SCAN+rVV10": [-3.6, -0.5, 1.6, 3.1], "rev-vdW-DF2": [-1.1, 1.5, 3.3, 4.6], "optB88-vdW": [-2.0, 0.8, 2.7, 4.1], "HSE06-D3(BJ)": [-3.2, -0.2, 1.8, 3.4], "spread": [2.5, 2.0, 1.7, 1.5]}}, "log10_rate_per_site_per_second_if_it_were_the_only_reaction": {"r²SCAN+rVV10": [-3.9, -3.1, -2.7, -2.4], "rev-vdW-DF2": [-4.4, -3.8, -3.3, -2.9], "optB88-vdW": [-2.0, -0.8, -0.8, -0.8], "HSE06-D3(BJ)": [-3.6, -2.9, -2.5, -2.3], "spread": [2.4, 3.0, 2.5, 2.1]}}, {"equation": "Mo(MeCp)(CO)₂(NO) → Mo(CO)₂(NO)* + MeCp*", "vibrations": "calculated and estimated", "over_its_transition_state_from_the_bound_molecule": {"log10_prefactor_per_second_at_250_C": 12.6, "log10_rate_constant_per_second": {"r²SCAN+rVV10": [-15.8, -10.4, -6.7, -4.0], "rev-vdW-DF2": [-15.1, -9.8, -6.2, -3.6], "optB88-vdW": [-15.0, -9.8, -6.2, -3.6], "HSE06-D3(BJ)": [-17.4, -11.7, -7.8, -5.0], "spread": [2.4, 1.9, 1.6, 1.4]}}, "log10_rate_per_site_per_second_if_it_were_the_only_reaction": {"r²SCAN+rVV10": [-16.1, -12.9, -11.0, -9.7], "rev-vdW-DF2": [-18.5, -15.1, -12.8, -11.2], "optB88-vdW": [-15.1, -11.4, -9.7, -8.6], "HSE06-D3(BJ)": [-17.8, -14.4, -12.2, -11.2], "spread": [3.4, 3.7, 3.1, 2.6]}}]}, "notes_on_the_results": {"doubts": ["In r²SCAN+rVV10 both the bound molecule and the face have gained spin, so an electron has probably moved between them, and the binding includes that.", "D3's coefficients for Mo switch near these structures, by a step of about 0.18 eV for each such atom, so HSE06-D3(BJ)'s values are less sure.", "The single point of the bound molecule has a force of 0.09 eV/Å, where the run that made its structure had 0.02."]}, "run_times": ["placing of the adsorbate's starts, by geometry alone: 6 s on 4 vCPUs (Intel Xeon).", "relaxations with a learned potential, and not DFT, 2 runs (125 atoms): 2 to 55 s each on one shared H100.", "anneals by molecular dynamics, and relaxations with a learned potential, and not DFT, 5 runs (111 to 125 atoms): 40 to 73 s each on one shared H100.", "search for poses with the learned potential PET-MAD-S 1.6.0 and D3 (125 atoms): 1,429 s on 16 vCPUs (AMD EPYC).", "r²SCAN+rVV10 relaxation, with the learned potential PET-MAD choosing the steps, 24 runs (105 to 125 atoms): 106 to 4,870 s each on 16 vCPUs (AMD EPYC, Intel Xeon).", "r²SCAN+rVV10 single point, with a search for lower electronic states, 42 runs (105 to 125 atoms): 159 to 3,507 s each on 16 vCPUs (AMD EPYC, Intel Xeon).", "r²SCAN+rVV10 relaxation of a molecule in the DFT code, with the learned potential PET-MAD choosing the steps (20 atoms): 102 s on 16 vCPUs (Intel Xeon).", "r²SCAN+rVV10 single point of a molecule in the DFT code, with a search for lower electronic states, 2 runs (20 atoms): 65 to 225 s each on 16 vCPUs (AMD EPYC, Intel Xeon).", "search for the step's paths with the learned potential PET-MAD and D3(BJ), 4 runs (125 atoms): 2,966 to 8,637 s each on 32 vCPUs (AMD EPYC, Intel Xeon).", "first guesses at the step's saddles with the learned potential PET-MAD and D3(BJ), 4 runs (125 atoms): 397 to 517 s each on 16 vCPUs (AMD EPYC, Intel Xeon).", "searches for saddles and their ends with a learned potential, and not DFT, 12 runs (125 atoms): 32 to 797 s each on one shared H100.", "turning groups about their bonds, with no energies, 4 runs: 2 to 3 s each on 4 vCPUs (AMD EPYC).", "checks of the proposed structures with the learned potential PET-MAD and D3(BJ), 4 runs (125 atoms): 289 to 2,196 s each on 8 vCPUs (AMD EPYC, Intel Xeon).", "r²SCAN+rVV10 search for saddles and their ends in the DFT code, with the learned potential PET-MAD choosing the steps, 4 runs (125 atoms): 5,641 to 16,679 s each on 32 vCPUs (AMD EPYC, Intel Xeon).", "search for the lowest product with the learned potential PET-MAD and D3(BJ), 2 runs (125 atoms): 439 to 636 s each on 16 vCPUs (AMD EPYC, Intel Xeon).", "r²SCAN+rVV10 relaxation of a molecule in the DFT code, with the learned potential PET-MAD choosing the steps, 3 runs (2 to 14 atoms): 16 to 47 s each on 8 vCPUs (AMD EPYC).", "r²SCAN+rVV10 single point of a molecule in the DFT code, with a search for lower electronic states, 6 runs (2 to 14 atoms): 16 to 142 s each on 8 vCPUs (AMD EPYC, Intel Xeon).", "r²SCAN+rVV10 search near a path's top in the DFT code, with the learned potential PET-MAD choosing the steps, 2 runs (125 atoms): 773 to 5,088 s each on 16 vCPUs (Intel Xeon).", "rev-vdW-DF2 single point, with a search for lower electronic states, 10 runs (105 to 125 atoms): 91 to 571 s each on 16 vCPUs (AMD EPYC, Intel Xeon).", "optB88-vdW single point, with a search for lower electronic states, 10 runs (105 to 125 atoms): 89 to 353 s each on 16 vCPUs (AMD EPYC, Intel Xeon).", "HSE06-D3(BJ) single point, with a search for lower electronic states, 9 runs (111 to 125 atoms): 488 to 2,116 s each on 16 vCPUs (AMD EPYC, Intel Xeon).", "rev-vdW-DF2 single point of a molecule in the DFT code, with a search for lower electronic states (20 atoms): 19 s on 16 vCPUs (AMD EPYC).", "optB88-vdW single point of a molecule in the DFT code, with a search for lower electronic states (20 atoms): 22 s on 16 vCPUs (AMD EPYC).", "HSE06-D3(BJ) single point of a molecule in the DFT code, with a search for lower electronic states (20 atoms): 12 s on one H100.", "rev-vdW-DF2 single point of a molecule in the DFT code, with a search for lower electronic states, 3 runs (2 to 14 atoms): 24 to 48 s each on 8 vCPUs (AMD EPYC, Intel Xeon).", "optB88-vdW single point of a molecule in the DFT code, with a search for lower electronic states, 3 runs (2 to 14 atoms): 25 to 50 s each on 8 vCPUs (AMD EPYC, Intel Xeon).", "HSE06-D3(BJ) single point of a molecule in the DFT code, with a search for lower electronic states, 3 runs (2 to 14 atoms): 32 to 49 s each on 8 vCPUs (AMD EPYC, Intel Xeon).", "HSE06-D3(BJ) single point, with a search for lower electronic states (105 atoms): 27 s on one H200.", "r²SCAN+rVV10 search for saddles and their ends in the DFT code, with the learned potential PET-MAD choosing the steps, 5 runs (125 atoms): 3,905 to 24,290 s each on 16 vCPUs (AMD EPYC, Intel Xeon).", "rev-vdW-DF2 single points on 4 structures in the DFT code, with a search for lower electronic states (125 atoms): 2,692 s on 16 vCPUs (Intel Xeon).", "optB88-vdW single points on 4 structures in the DFT code, with a search for lower electronic states (125 atoms): 3,275 s on 16 vCPUs (AMD EPYC).", "HSE06-D3(BJ) single points on 4 structures in the DFT code, with a search for lower electronic states (125 atoms): 9,478 s on 16 vCPUs (Intel Xeon).", "r²SCAN+rVV10 single points on 4 structures in the DFT code, with a search for lower electronic states (125 atoms): 5,435 s on 16 vCPUs (Intel Xeon).", "rev-vdW-DF2 single points on 3 structures in the DFT code, with a search for lower electronic states (125 atoms): 787 s on 16 vCPUs (Intel Xeon).", "optB88-vdW single points on 3 structures in the DFT code, with a search for lower electronic states (125 atoms): 440 s on 16 vCPUs (Intel Xeon).", "HSE06-D3(BJ) single points on 3 structures in the DFT code, with a search for lower electronic states (125 atoms): 2,212 s on 16 vCPUs (AMD EPYC).", "r²SCAN+rVV10 single points on 3 structures in the DFT code, with a search for lower electronic states (125 atoms): 2,970 s on 16 vCPUs (Intel Xeon).", "r²SCAN+rVV10 force constants by finite differences in the DFT code, 23 runs (20 to 125 atoms): 132 to 5,720 s each on 16 vCPUs (AMD EPYC, Intel Xeon).", "r²SCAN+rVV10 force constants by finite differences in the DFT code (2 atoms): 113 s on 8 vCPUs (Intel Xeon)."]}